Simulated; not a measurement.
{"formula": "Sc4GeS2", "space_group": "Cmcm", "property": "electron–phonon coupling and superconductivity", "method": {"name": "An attempt at harmonic phonons and their coupling to the electrons by linear response in r²SCAN, without spin–orbit coupling", "program": "dft", "known_error": "In our tests, several metals that have been made had an imaginary phonon in PBEsol, and of the 48 that didn't, three had one in r²SCAN."}, "structure": {"cell": {"a": 3.733, "b": 11.962, "c": 12.177}, "sites": [["Sc", "4a", 0, 0, 0], ["Sc", "4c", 0, 0.4458, 0.25], ["Sc", "8f", 0, 0.2715, 0.6231], ["Ge", "4c", 0, 0.1085, 0.25], ["S", "8f", 0, 0.3647, 0.0605]], "relaxed_in": "r²SCAN", "starting_structure": "a calculated one from the Alexandria database"}, "values": {"electron_phonon_coupling_lambda": null, "superconducting_temperature_K": null}, "ground_state": {"method": "r²SCAN", "program": "dft", "energy_above_hull_meV_per_atom": 27, "magnetic_order": "none"}, "notes_on_the_results": {"notes": ["No value is given. In r²SCAN it has an imaginary harmonic phonon, of 4.4i meV at Γ. The crystal may distort, or be held by its atoms' own motion, or the functional may be wrong. A mode this small can also come from too few k-points. In that phonon, Sc has 82% of the atoms' mean square displacement and Ge 13%. That displacement is 71% along c and 29% along b. Of the mean square motion between Sc and its nearest neighbours (S and Ge), nearly all is across the bonds. The run stops at the first phonon past about 2.5i meV, so any that it hadn't reached may be more strongly imaginary."]}, "run_times": {"this_property": ["r²SCAN single point, 2 runs (14 atoms): 6 s (40 k-points) and 23 s (324 k-points) on 4 vCPUs (AMD EPYC).", "r²SCAN relaxation (14 atoms, 180 k-points, 2 steps): 16 s on 4 vCPUs (Intel Xeon 6975P-C).", "r²SCAN DFPT electron–phonon coupling with its ground state, Boltzmann resistivity and Eliashberg equations, stopped early after an imaginary phonon (14 atoms, 135 k-points, 5-point q-mesh): 19 min on 60 vCPUs (Intel Xeon).", "Together these used 19 vCPU-hours."]}}